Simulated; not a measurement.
{"formula": "C12H24Ca2N6NiO24", "space_group": "P-1", "property": "relaxed structure and formation energy", "method": {"name": "r²SCAN+U+rVV10 (U = 2.4 eV on Ni)", "program": "dft", "known_error": "On molecular and organic crystals with hydrogen in our tests, none with a Hubbard U, it put 14 formation energies 0.1 eV per atom below their measured enthalpies, and made volumes 5% too small, on average. Its competing phases and elements may have used any of our builds. Put on one zero, their energies agreed within 0.13 meV per atom in nine of ten, but about one magnetic run in fifty ended in another state."}, "notes": ["The hull is built from a list of measured and predicted phases of these elements, in the same method. Most of those were relaxed by a learned potential and then loosely by DFT, which in a few left the potential's cell as it was.", "The energies of the metals with a U, and of O₂, F₂ and Cl₂, each have a shift that is fitted to measured formation enthalpies.", "The formation energy leaves out zero-point energy, which matters with so much hydrogen.", "An organic compound can lie far above the hull and still keep, since its bonds change only over high barriers.", "The groups are judged by their atoms' distances, and leave out bonds to metals.", "A label such as C1 counts that element's sites, in the structure's order.", "Our list of phases has no other structure of this formula, so none was compared.", "In our tests on oxides of divalent Mn or Ni, the gap in r²SCAN with a U was mostly too narrow, by up to 1.8 eV.", "r²SCAN+U+rVV10 can choose the wrong magnetic order, or give one to a crystal that really has none."], "caution": "Some of these results are doubtful; see the notes after them.", "values": {"formation_energy_eV_per_atom": -0.937, "energy_above_hull_meV_per_atom": 239, "band_gap_eV": 2.64, "gap_is_direct": true, "least_direct_gap_eV": 2.64, "density_g_per_cm3": 1.99, "volume_Å3_per_atom": 9.37, "magnetic_order": "ferromagnetic", "kind_of_order_is_decided_in_this_method": false, "net_moment_μB_per_formula_unit": 2.0, "covalent_groups_of_non_metals_per_formula_unit": {"C6H2N2O4": 2, "NO3": 2, "H2O": 10}, "dimensions_of_bonding": 1, "is_polar": false, "nearest_neighbours_Å": {"O–H": 0.97, "C–H": 1.08, "O–N": 1.23, "C–O": 1.26, "C–N": 1.33, "Ni–N": 2.03, "Ca–O": 2.33}, "neighbours": {"Ca": "8 O at 2.33 to 2.62 Å", "Ni": "2 N at 2.03 Å and 4 O at 2.07 Å [NiN₂O₄ octahedron, angles 81 to 99°]", "C1 and C3": "2 O at 1.26 Å (123 to 126° apart) and 1 C at 1.50 to 1.51 Å", "C2 and C4": "1 N at 1.34 Å and 2 C at 1.39 to 1.51 Å", "C5 and C6": "1 H at 1.08 Å, 1 N at 1.33 Å and 1 C at 1.39 Å (N–C–C 120 to 121°)", "O1": "1 N at 1.23 Å", "O2 and O7": "1 N at 1.26 to 1.27 Å and 1 Ca at 2.43 to 2.46 Å", "O3": "1 C at 1.26 Å", "O4": "1 C at 1.26 Å and 2 Ca at 2.36 and 2.42 Å", "O5": "1 C at 1.26 Å and 1 Ni at 2.07 Å (C–O–Ni 114°)", "O6, O10 and O12": "2 H at 0.97 to 1.00 Å (106 to 108° apart) and 1 Ca at 2.33 to 2.49 Å", "O8": "2 H at 0.97 and 0.99 Å (107° apart) and 1 Ni at 2.07 Å", "O9": "1 C at 1.26 Å and 1 Ca at 2.62 Å", "O11": "2 H at 0.97 and 0.98 Å (107° apart)", "N1": "3 O (1 at 1.23, 1 at 1.26 and 1 at 1.27 Å)", "N2": "2 C at 1.33 and 1.34 Å (119° apart) and 1 Ni at 2.03 Å", "N3": "2 C at 1.33 and 1.34 Å (118° apart)", "H1, H2, H6, H9 and H12": "1 O at 0.97 to 0.98 Å, facing 1 O at 1.78 to 1.95 Å (O–H···O 162 to 176°)", "H3 and H10": "1 O at 0.97 Å, facing 1 O at 2.07 to 2.09 Å (O–H···O 158 to 172°)", "H4 and H5": "1 O at 0.99 to 1.00 Å, facing 1 O at 1.63 to 1.64 Å (O–H···O 165 to 178°)", "H7 and H8": "1 C at 1.08 Å", "H11": "1 O at 0.99 Å, facing 1 N at 1.78 Å (O–H···N 177°)"}, "shortest_distances_of_other_pairs_Å": {"Ca–N": 2.85, "Ca–C": 2.86, "Ca–Ca": 3.91}, "lowest_mixture_of_other_formulas": [{"formula": "NH4HCO3", "space_group": "Pccn", "share_of_atoms": 0.652, "formation_energy_eV_per_atom": -0.981, "structure_is_from": "the Materials Project"}, {"formula": "CaCO3", "space_group": "Pnma", "share_of_atoms": 0.145, "formation_energy_eV_per_atom": -2.516, "structure_is_from": "the Materials Project"}, {"formula": "C3H3O3N3", "space_group": "C2/c", "share_of_atoms": 0.087, "formation_energy_eV_per_atom": -0.724, "structure_is_from": "the Materials Project"}, {"formula": "NiCO3", "space_group": "R-3c", "share_of_atoms": 0.072, "formation_energy_eV_per_atom": -1.495, "structure_is_from": "the Materials Project"}, {"formula": "C", "share_of_atoms": 0.043}], "energy_above_that_mixture_meV_per_atom": 239}, "structure": {"cell": {"a": 6.5, "b": 7.725, "c": 13.454, "alpha": 79.62, "beta": 84.42, "gamma": 77.01}, "sites": [["Ca", "2i", 0.1435, 0.3392, 0.4061], ["Ni", "1a", 0, 0, 0], ["C", "2i", 0.0338, 0.9418, 0.2112], ["C", "2i", 0.1534, 0.1328, 0.8045], ["C", "2i", 0.2188, 0.2439, 0.617], ["C", "2i", 0.2652, 0.2221, 0.7264], ["C", "2i", 0.3593, 0.1906, 0.9192], ["C", "2i", 0.4661, 0.2847, 0.8404], ["O", "2i", -0.0034, 0.4717, 0.11], ["O", "2i", 0.0569, 0.665, 0.7363], ["O", "2i", 0.09, 0.9186, 0.3002], ["O", "2i", 0.1038, 0.3904, 0.5797], ["O", "2i", 0.1207, 0.019, 0.1336], ["O", "2i", 0.1504, 0.8069, 0.5147], ["O", "2i", 0.1757, 0.5007, 0.2323], ["O", "2i", 0.2048, 0.751, 1.0039], ["O", "2i", 0.3063, 0.1231, 0.5658], ["O", "2i", 0.3627, 0.1025, 0.3318], ["O", "2i", 0.3938, 0.7224, 0.8244], ["O", "2i", 0.4562, 0.44, 0.4047], ["N", "2i", 0.0391, 0.4369, 0.1997], ["N", "2i", 0.2032, 0.1184, 0.9003], ["N", "2i", 0.418, 0.3008, 0.7448], ["H", "2i", 0.142, 0.8361, 0.4415], ["H", "2i", 0.1382, 0.6485, 0.0259], ["H", "2i", 0.1893, 0.9088, 0.5355], ["H", "2i", 0.2774, 0.737, 0.9367], ["H", "2i", 0.2753, 0.0257, 0.311], ["H", "2i", 0.2841, 0.703, 0.7857], ["H", "2i", 0.3949, 0.1782, 0.9975], ["H", "2i", 0.4116, 0.6503, 0.1452], ["H", "2i", 0.4765, 0.023, 0.3714], ["H", "2i", 0.4185, 0.616, 0.5583], ["H", "2i", 0.4972, 0.5329, 0.3504], ["H", "2i", 0.4898, 0.7795, 0.7761]], "relaxed_in": "r²SCAN+U+rVV10 (U = 2.4 eV on Ni)", "before_relaxation": {"source": "a measured one from the Crystallography Open Database", "space_group": "P-1", "cell": {"a": 6.65, "b": 7.953, "c": 13.656, "alpha": 78.41, "beta": 84.66, "gamma": 77.08}, "sites": [["Ca", "2i", 0.1448, 0.3389, 0.4098], ["Ni", "1a", 0, 0, 0], ["C", "2i", 0.0357, 0.9324, 0.209], ["C", "2i", 0.1451, 0.1434, 0.8066], ["C", "2i", 0.2144, 0.256, 0.6209], ["C", "2i", 0.2566, 0.2311, 0.7298], ["C", "2i", 0.3481, 0.1927, 0.9207], ["C", "2i", 0.4564, 0.2809, 0.8436], ["O", "2i", 0.0166, 0.4645, 0.1105], ["O", "2i", 0.0484, 0.6582, 0.7373], ["O", "2i", 0.0861, 0.9148, 0.2962], ["O", "2i", 0.0948, 0.395, 0.5831], ["O", "2i", 0.1203, 0.0066, 0.1316], ["O", "2i", 0.1377, 0.8085, 0.5226], ["O", "2i", 0.1996, 0.4774, 0.2304], ["O", "2i", 0.2007, 0.7566, 0.9977], ["O", "2i", 0.3081, 0.1459, 0.5706], ["O", "2i", 0.3415, 0.0916, 0.3502], ["O", "2i", 0.3719, 0.7507, 0.8155], ["O", "2i", 0.4483, 0.4488, 0.4061], ["N", "2i", 0.0562, 0.4282, 0.1989], ["N", "2i", 0.1939, 0.1248, 0.9022], ["N", "2i", 0.4102, 0.3016, 0.7482], ["H", "2i", 0.119, 0.866, 0.466], ["H", "2i", 0.145, 0.674, 0.021], ["H", "2i", 0.162, 0.863, 0.564], ["H", "2i", 0.256, 0.755, 0.9418], ["H", "2i", 0.269, 0.032, 0.334], ["H", "2i", 0.314, 0.703, 0.781], ["H", "2i", 0.3838, 0.1807, 0.9864], ["H", "2i", 0.4359, 0.6729, 0.1415], ["H", "2i", 0.447, 0.038, 0.378], ["H", "2i", 0.458, 0.585, 0.555], ["H", "2i", 0.468, 0.525, 0.358], ["H", "2i", 0.49, 0.763, 0.795]]}}, "measured": ["Measured at an unlisted temperature: a = 6.650 Å, b = 7.953 Å, c = 13.656 Å, α = 78.41°, β = 84.66° and γ = 77.08° (Zhang et al., CrystEngComm, 2015; COD 7219877). The relaxed volume is 6.2% smaller. In the measured cell, the relaxed fractional coordinates put every atom but H within 0.29 Å of its measured place, and every H within 0.53 Å. A measured place of H is often rough, above all where it was found with X-rays, which hardly see H and put it too near the atom that it is bonded to."], "notes_on_the_results": {"notes": ["DFT reaches this structure both by itself and after a learned potential has taken the relaxation's first steps. No distortion of lower symmetry was looked for, except any that an order of spins or orbitals brings, so the crystal may be unstable against one.", "The lowest orders that were compared lie within 1 meV per magnetic atom of each other, so in this method the crystal would order only below about 10 K, if at all, unless other pairs of spins couple more strongly.", "Its volume ends 6% smaller than in the measured structure from which it began. The calculation leaves out thermal and zero-point expansion.", "Through its 8 O, Ca shares edges with 1 Ca and 1 N. Through its 4 O, Ni shares no corner. Through its 3 O, N1 shares an edge with 1 Ca. That count leaves out C.", "The strongest bonds, judged by their lengths, form chains and separate H₂O groups, and the shortest contact between those is O–H at 1.63 Å. Between atoms other than H it is O–O at 2.61 Å.", "The formation energy is relative to fcc Ca, Ni's fitted energy, graphite, O₂'s fitted energy, N₂ molecules and H₂ molecules.", "The magnetic order is undecided, since the lowest states are too close to rank with confidence.", "Occupations of the d shells' natural orbitals, out of 1 for each spin, with U = 2.4 eV on Ni: Ni, majority 1.00 × 3, 0.99 × 2 and minority 1.00, 0.99, 0.98, 0.17, 0.14.", "The band gap is direct, at the zone-boundary point k = (0, 0.5, 0). Both edges of the gap belong to the majority spin. The valence bands are as high at the zone-boundary point k = (0, 0, 0.5), to within 0.01 eV. The conduction bands are as low at the zone-boundary point k = (0, 0.5, 0.5), to within 0.01 eV. Here k is in the reciprocal axes of the conventional cell."]}, "run_times": {"relaxation_and_ground_state": ["The learned potential PET-OMat, first guess at the structure, which DFT may not use (69 atoms): 32 s on 4 vCPUs (AMD EPYC).", "r²SCAN+U+rVV10 single point, 17 runs: from 8 s (69 atoms, 12 k-points, light settings) to 39 s (138 atoms, 6 k-points, spin-polarised, light settings) on 16 vCPUs, summing to 5.2 min.", "r²SCAN+U+rVV10 relaxation, 5 runs (spin-polarised): from 33 s (69 atoms, 12 k-points, 11 steps) to 2.4 min (138 atoms, 40 k-points, 2 steps) on 16 vCPUs, summing to 7.9 min.", "r²SCAN+U+rVV10 single point with band energies, 2 runs (69 atoms, 80 k-points, spin-polarised): 66 s (bands at 55 k-points) and 1.9 min (bands at 89 k-points) on 16 vCPUs (AMD EPYC).", "Together these used 4.3 vCPU-hours."]}}